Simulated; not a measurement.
{"material": "amorphous As₂₉Te₅₆Se₁₅", "family": "infrared chalcogenide glasses", "design": {"base": "Te", "second": "As", "second_percent": 29, "third": "Se", "third_percent": 15, "fourth": null, "fourth_percent": 0}, "nominal_atomic_percent": {"As": 29.0, "Se": 15.0, "Te": 56.0}, "method": "A learned potential (a NEP) cooled 6 melts of about 100 atoms (starting temperature 1200 K) at 0.7 K/ps, under 0.3 GPa, and another, PET-MAD, annealed them. r²SCAN+rVV10 then relaxed each glass's atoms and volume at 0 K. The melts were cooled under a load, which was chosen to bring six trial glasses near their measured densities. So fast a quench leaves more disorder than a real glass has, and the composition may really crystallise or unmix. VASP then calculated the cells in r²SCAN+rVV10 at one k-point, without spin. A learned potential proposes how the ions follow a strain or a field, and directions in which it slides are pinned. That can leave one cell's modulus a fifth too high. The moduli are Voigt's averages, an upper bound. Neighbours are counted within 0.4 Å of the sum of their covalent radii but not across four-membered rings, and their means are over the atoms. The mean bond length averages each kind of bond's median. The formation energy is from the elements' crystals and molecules, with no correction. The electrons' responses are plain r²SCAN's. The spectrum is of independent electrons on a finer mesh, with the empty bands raised by HSE06's shift. Tauc's line is fitted where α is 100,000 to 400,000 per cm. The index is at 1550 nm, from that spectrum alone. The index leaves out the defects' absorption, below the Tauc gap or under 0.25 eV in r²SCAN. A nearly gapless cell's index can be a fifth from the others'.", "check_against_measurements": {"summary": "Against measurements on chalcogenide films and glasses, this method's mean error, and its root-mean-square error in a change, were: density 3% low and 4% (32 cases, and 1 with no value); Young's modulus 14% low and 20% (32 cases); index 7% high and 11% (18 cases); dielectric constant κ 4% high and 24% (8 cases, and 2 with no value); Tauc gap 22% low and 29% (27 cases). Over amorphous materials of all sorts, they were 1% high and 2% for 50 bond lengths, and 1% high and 13% for 53 coordination numbers. Between like materials the Tauc gap did no better than predicting no change. There were too few cases to judge dielectric constant κ. No formation energy or thermal conductivity was compared.", "properties": {"density": {"bar": "met", "least_change_taken_as_resolved": "10%"}, "Young's modulus": {"bar": "missed, with an error in a change of 20%, against a bar of 13% and 44% for predicting no change", "least_change_taken_as_resolved": "22%"}, "refractive index": {"bar": "missed, with an error in a change of 11%, against a bar of 3.5% and 22% for predicting no change", "least_change_taken_as_resolved": "13%"}, "mean bond length": {"bar": "missed, with an error in a change of 2.7% among films, against a bar of 2% and 22% for predicting no change", "least_change_taken_as_resolved": "4%"}, "mean coordination number": {"bar": "missed, with an error in a change of 13% (15% among films), against a bar of 10% and 69% for predicting no change", "least_change_taken_as_resolved": "17%"}}, "failed": {"Tauc gap, between like materials": "an error in a change of 29%, against a bar of 9% and 24% for predicting no change"}}, "remarks": ["Tauc's line is fitted to the cells' mean r²SCAN spectrum of independent electrons, raised by that much, where α is 100,000 to 400,000 cm⁻¹."], "density_g_per_cm3": {"mean": 5.275, "standard_error": 0.038, "cells": 6}, "youngs_modulus_gpa": {"mean": 18.667, "standard_error": 0.801, "cells": 6}, "refractive_index": {"mean": 4.266, "standard_error": 0.08, "cells": 4}, "tauc_gap_ev": {"mean": 0.734, "standard_error": 0.016, "cells": 4}, "mean_coordination": {"mean": 2.343, "standard_error": 0.015, "cells": 6}, "mean_bond_length_angstrom": {"mean": 2.641, "standard_error": 0.003, "cells": 6}, "formation_energy_ev_per_atom": {"mean": 0.089, "standard_error": 0.002, "cells": 6}, "neighbours": {"As": {"As": {"number": 0.77, "median_distance_angstrom": 2.508}, "Se": {"number": 0.862, "median_distance_angstrom": 2.423}, "Te": {"number": 1.374, "median_distance_angstrom": 2.653}}, "Se": {"As": {"number": 1.667, "median_distance_angstrom": 2.423}, "Te": {"number": 0.278, "median_distance_angstrom": 2.591}}, "Te": {"As": {"number": 0.711, "median_distance_angstrom": 2.653}, "Se": {"number": 0.074, "median_distance_angstrom": 2.591}, "Te": {"number": 1.321, "median_distance_angstrom": 2.82}}}, "spectrum": {"note": "Near and below the gap it includes the defect states that so fast a quench leaves.", "photon_energy_ev": [0.2, 0.7, 1.2, 1.7, 2.2, 2.7, 3.2, 3.7], "epsilon_2": [0.0, 4.706, 5.681, 11.503, 15.278, 15.992, 14.542, 12.397]}, "notes_on_the_results": {"remarks": ["Cell 1 gave no response to a field. Its gap in r²SCAN is under 0.25 eV, which is too narrow for a finite field.", "Cell 2 gave no response to a field. Its gap in r²SCAN is under 0.25 eV, which is too narrow for a finite field.", "Cell 3 gave no response to a field. Its ε∞ was very uneven or far too large, as a level in the gap can make it, and is left out.", "HSE06's highest filled and lowest empty levels at Γ, which may be a defect's, lie 0.36, 0.31, 0.69, 0.65 eV apart in the cells. It puts the six levels on each side of the gap 0.32 eV further apart, on average, than r²SCAN does.", "The cells' own indices are 4.398, 4.199, 4.068, 4.398, and those cells' mean density is 5.256 g/cm³.", "These cells' mean spectrum absorbs at the index's wavelength (α is about 40,000 cm⁻¹), so that figure is the real part."]}, "run_times": ["melt and quench on a learned NEP in LAMMPS, and an anneal on PET-MAD-S 1.6, 6 runs (98 to 102 atoms): 650 to 714 s each on 4 vCPUs (Intel Xeon).", "r²SCAN+rVV10 relaxation in VASP, 6 runs (98 to 102 atoms): 644 to 2,000 s each on 16 vCPUs (AMD EPYC, Intel Xeon).", "r²SCAN response to a field in VASP, with no result, 2 runs: 68 to 91 s each on 16 vCPUs (AMD EPYC, Intel Xeon).", "r²SCAN+rVV10 elastic constants in VASP, 6 runs (98 to 102 atoms): 696 to 1,635 s each on 16 vCPUs (AMD EPYC, Intel Xeon).", "HSE06 levels in VASP, 4 runs (98 to 102 atoms): 126 to 335 s each on 16 vCPUs (AMD EPYC, Intel Xeon).", "r²SCAN optical spectrum in VASP, 4 runs (98 to 102 atoms): 412 to 1,110 s each on 16 vCPUs (AMD EPYC, Intel Xeon).", "r²SCAN response to a field in VASP, 2 runs (98 to 102 atoms): 4,393 to 6,372 s each on 16 vCPUs (AMD EPYC).", "r²SCAN+rVV10 force constants in VASP, 2 runs (98 to 102 atoms): 726 to 927 s each on 16 vCPUs (AMD EPYC)."]}